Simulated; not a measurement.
{"formula": "La2CdCoO6", "space_group": "R-3", "property": "electric field gradients and quadrupole couplings", "method": {"name": "r²SCAN+U (U = 2.3 eV on Co)", "program": "dft", "known_error": "In our tests on 74 crystals, none a known magnet or with a U, 83 quadrupole couplings lay typically 10% from the measured ones, but small ones can be far off, and in four salts with nearly degenerate d orbitals Fe's Mössbauer splittings were mostly 1.6 to 3 times too large."}, "notes": ["The gradients are for atoms at rest. Vzz is the tensor's principal value of largest size. A coupling is the size of eQVzz/h, for the isotope's tabulated quadrupole moment Q (Stone, IAEA, INDC(NDS)-0833, 2021).", "The gradients are those of the magnetic state, whose order, uneven filling of the orbitals or slight distortion can give a site a gradient or an asymmetry that the structure's symmetry forbids. Where it makes a site's atoms differ, the largest is given. An NQR line leaves out the hyperfine field of that order, which would split it.", "The remaining notes are on the crystal's structure and ground state.", "In our tests on oxides, the gap in r²SCAN with a U missed measured ones by 0.5 eV on average, and was about as often too wide as too narrow.", "r²SCAN+U can choose the wrong magnetic order, or give one to a crystal that really has none."], "caution": "The crystal's structure or ground state is in some doubt; see the notes after the results.", "values": {"sites": {"La": {"Vzz_1e21_V_per_m2": 12.6, "asymmetry": 0.0, "isotope": "139La", "quadrupole_coupling_size_MHz": 62.6, "highest_NQR_line_MHz": 13.4}, "Cd": {"Vzz_1e21_V_per_m2": 4.63, "asymmetry": 0.0}, "Co": {"Vzz_1e21_V_per_m2": 14.2, "asymmetry": 0.0, "Vzz_axis": "along c", "isotope": "59Co", "quadrupole_coupling_size_MHz": 144, "highest_NQR_line_MHz": 30.9}, "O": {"Vzz_1e21_V_per_m2": 9.17, "asymmetry": 0.25, "isotope": "17O", "quadrupole_coupling_size_MHz": 5.68, "highest_NQR_line_MHz": 1.68}}}, "structure": {"cell": {"a": 5.752, "c": 13.309}, "sites": [["La", "6c", 0, 0, 0.2561], ["Cd", "3a", 0, 0, 0], ["Co", "3b", 0, 0, 0.5], ["O", "18f", 0.0384, 0.4334, 0.2477]], "relaxed_in": "r²SCAN+U (U = 2.3 eV on Co)", "starting_structure": "a calculated one from the Alexandria database"}, "ground_state": {"method": "r²SCAN+U", "program": "dft", "energy_above_hull_meV_per_atom": 46, "magnetic_order": "antiferromagnetic"}, "notes_on_the_results": {"notes": ["By Löwdin's projections, Co's d orbitals hold 7.06 electrons, and dxy + dx²−y² − (dxz + dyz)/2 − dz² is +0.45, with z along the axis of Vzz. These counts move charge from anions to cations, so they compare only between sites with like neighbours, and to about 0.03 electron. A positive imbalance makes Vzz more positive, but uneven p orbitals, which aren't counted, often outweigh it.", "The remaining notes are on the crystal's structure and ground state.", "The electrons with a U may settle in several states, and this is the lowest that a search found in this cell."]}, "run_times": {"this_property": ["r²SCAN+U single point with electric field gradients (20 atoms, 200 k-points, spin-polarised): 33 s on 16 vCPUs (Intel Xeon).", "r²SCAN+U single point (20 atoms, 200 k-points, spin-polarised): 49 s on 16 vCPUs (Intel Xeon).", "Together these used 22 vCPU-minutes."]}}